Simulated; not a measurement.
{"formula": "EuAl2Si2", "space_group": "P-3m1", "property": "orbital make-up of the electronic states", "method": {"name": "r²SCAN, with Löwdin's projections of the states", "program": "our DFT code", "known_error": "In our tests on 61 crystals, our DFT code and VASP agreed within 0.05 eV on a centre and 1 point on a share nine times in ten, but another choice of orbitals often changes a share by 10 to 60% of itself, and typically moves a centre by 0.1 eV, or by 0.3 for an early metal's d and 0.7 for a metal's p."}, "notes": ["Our DFT code projects the states on free atoms' orbitals, made orthogonal by Löwdin's method, and our own script averages over energy, so counts and shares are approximate.", "A shell's centre is the mean energy of the middle 80% of its filled states, over all its element's atoms, and its marks are the means around their 10% and 90% points. Its count includes its share of the bonds, so a formally empty shell has one too.", "Energies are from the Fermi level, and states are counted down to −12 eV, or −17 for Eu 5d, Al 3p and Si 3p. A shell may have gaps between its marks, so its centre is a mean and needn't be a level. Weight in a distant band can pull a mark far out, and the centre too.", "Densities of states are of both spins, and are converged to about 5%, except beside narrow peaks and in dips. Those at the Fermi level are averaged over about 0.1 eV, so beside a steep edge they take in its tail.", "The rest of the states lies in shells that aren't named, such as most elements' outer s, or in no orbital, as between the atoms. Most metals' empty p shells aren't projected on, so their neighbours' counts and shares take in part of that weight.", "The d shell of Eu is wide enough to take in part of the neighbours' states, so its weight in the filled states and at the Fermi level can be too high.", "These states are calculated without spin–orbit coupling, which would split Eu 4f.", "The remaining notes are on the crystal's structure and ground state.", "r²SCAN puts Eu's filled 4f levels too high, which narrows the gap of a compound of divalent Eu or closes it, and its volume can be 5% too small.", "r²SCAN can choose the wrong magnetic order in a metal."], "caution": "The crystal's structure or ground state is in some doubt; see the notes after the results.", "structure": {"cell": {"a": 4.178, "c": 7.094}, "sites": [["Eu", "1a", 0, 0, 0], ["Al", "2d", "1/3", "2/3", 0.3693], ["Si", "2d", "1/3", "2/3", 0.7317]], "relaxed_in": "r²SCAN", "starting_structure": "a measured one from the Crystallography Open Database"}, "values": {"filled_shells": {"Eu 5d": {"electrons_per_atom": 1.7, "centre_eV": -3.18, "lower_mark_eV": -8.3, "upper_mark_eV": -0.7}, "Eu 4f": {"electrons_per_atom": 6.8, "centre_eV": -0.31, "lower_mark_eV": -0.4, "upper_mark_eV": -0.2}, "Al 3p": {"electrons_per_atom": 1.9, "centre_eV": -4.41, "lower_mark_eV": -9.0, "upper_mark_eV": -1.5}, "Si 3p": {"electrons_per_atom": 3.1, "centre_eV": -2.83, "lower_mark_eV": -5.7, "upper_mark_eV": -1.0}}, "states_at_the_fermi_level_per_eV_per_atom": 0.33, "mean_states_per_eV_per_atom_in_ranges_from_the_fermi_level": {"−1.5 to 0 eV": 1.2, "−0.3 to 0 eV": 2.09, "0 to 0.3 eV": 0.19, "0 to 1.5 eV": 0.28}, "shares_at_the_fermi_level_percent": {"Eu 4f": 59, "Si 3p": 14, "Eu 5d": 12, "Al 3p": 8, "the rest": 8}, "states_at_the_fermi_level_per_eV_per_atom_of_its_element": {"Eu 5d": 0.2, "Eu 4f": 0.98, "Al 3p": 0.063, "Si 3p": 0.11}}, "ground_state": {"method": "r²SCAN", "program": "our DFT code", "energy_above_hull_meV_per_atom": 0, "magnetic_order": "ferromagnetic", "kind_of_order_is_decided_in_this_method": false}, "notes_on_the_results": {"notes": ["Within 1.5 eV of the Fermi level the density of states, per eV and atom and averaged over about 0.1 eV, is highest (5.78) at −0.30 eV. It stays above half of that from −0.42 to −0.18 eV. Within 1.5 eV of the Fermi level it is lowest (0.11) at −0.60 eV.", "The remaining notes are on the crystal's structure and ground state.", "Learned potentials relaxed some other structures of this formula and put them higher, and DFT didn't calculate them, so one may still be lower.", "The magnetic order is undecided, since the lowest states are too close to rank with confidence."]}, "run_times": {"this_property": ["Our DFT code, r²SCAN single point with density of states (5 atoms, 500 k-points, 3,240-point k-mesh for the density of states, spin-polarised): 17 s on 16 vCPUs (AMD EPYC)."]}}